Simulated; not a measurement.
{"what": "the Ti 2p and N 1s XPS lines at a defect", "defect": "interstitial H", "place": "3.2 Å inside the electrode from interface 1", "stack": "amorphous HfO₂ and amorphous SiO₂ between TiN(001) electrodes with 1.7 more O per nm²", "series": ["XPS lines: Interstitial H, in a stack of amorphous HfO₂ and amorphous SiO₂ between TiN(001) electrodes with 1.7 more O per nm², by its depth"], "model": "The clean cell has 311 atoms and an area of 116 Å², with sides of 10.8 and 10.8 Å. It repeats the electrode and the oxide with no vacuum, so it's a shorted capacitor with two interfaces, whose outer planes of metal are 23.0 Å apart. The amorphous HfO₂ lies at interface 1 and reaches 12.2 Å from it, and the amorphous SiO₂ at interface 2. The electrode is 5 atomic planes of rock-salt TiN(001). It has r²SCAN's lattice. The oxide has 2 O atoms beyond its formula for each interface. So thin a glass lies partly in layers along the electrodes. The clean stack has fields of its own, which a charged defect feels: its bands fall towards the boundary between the oxides from both sides, by about 1.2 eV through the SiO₂. The learned potential PET-MAD melted the oxide and cooled it over 19 ps to its bulk's density, with springs that kept the electrode whole, the silica fully bonded and the layers from mixing. r²SCAN took the lowest of 3 such stacks, tried 56 local disturbances on it (none of the last round lowered it by over 0.06 eV), and relaxed its atoms and period. It is one model, and a real interface has many structures. A barrier comes from a straight line through the oxide's inner potentials, extended towards the metal, though in a glass they can bend. ", "method": "XPS binding energies by ΔSCF in VASP 6.6.1, with plane waves to 420 eV and PAW potentials, in the meta-GGA r²SCAN, the meta-GGA LAK and the GGA PBEsol, each self-consistent. A binding energy is the total energy with one core electron taken from one atom, less the ground state's, with the atoms held. The valence electrons relax about the hole. The hole is spherical and has no spin, and the other core electrons are frozen, so there are no multiplets, spin–orbit splittings, satellites or widths. The structures were relaxed beforehand in our DFT code's r²SCAN. The runs have the one k-point (¼, ¼, 0), 0.2 eV of Gaussian smearing and no spin. The electron goes to the Fermi level, so the cell stays neutral. The hole's periodic images are removed by this study's own model of a Gaussian charge between grounded plates, with the oxide's calculated optical permittivity. The metal's electrons screen the hole, partly on its own atom, whose gain is counted in the bands within about 1 eV of the Fermi level. Holes are made only in the metal and within about 5.5 Å of it, since in so small a cell a further one and its images can pull the oxide's conduction band down to the Fermi level. The defect has the lowest form that a search found near its site, from starts that were built by rule or proposed by learned potentials. It's named as it was built, and its bonds show what it became. Only a few of the added and near atoms have a hole. Most near ones were picked for a bond to an added atom or for the largest change of their potential in our DFT code, so they aren't typical. The Fermi level sets its charge. Its own images are removed by that model too, with the static permittivity and a charge that is fitted to the far atoms' levels. The PAW files are H, Hf_sv_GW, N, O, Si_GW and Ti_sv. Where mixing didn't settle, a run went on by direct minimisation, and any error from FEXCP is that first try's.", "known_errors": "Against measurements, this study's HSE06 values (r²SCAN's at metals) were off on average by 0.32 eV (28.4%) in 55 shifts of atoms at interfaces or defects (with the right sign in 50 of the 51 of 0.3 eV or more), 0.33 eV (12.1%) in 16 shifts between layers (with the right sign in 16 of the 16 of 0.3 eV or more) and 0.42 eV (42% of a typical shift of 1 eV) in 38 lines counted from another element's or from a metal's Fermi level. Our marks are 25% with nine right signs in ten for each of the first two groups, and 0.5 eV for the third. By those, the first misses. Without GeO₂'s values, whose miss led us to change Ge's PAW file, the first group was 0.29 eV (26.6%) off, and the first misses. 49 more measured values have no calculated one. A measured peak's assignment to a bonding is itself often inferred, and some were measured on another shell, as Ga's and Ge's 3d. As a test of the frozen core, HSE06's shifts between gas molecules were set against all-electron ΔSCF in PySCF: Ti 2p was, in one shift, 0.29 eV (7%) too large; N 1s was, on average over 5 shifts, 0.07 eV (2%) off. The oxide's binding energies include this model's interface dipole, and are probably too high: against 18 measurements, such stacks' barriers for electrons in our DFT code's HSE06 were 0.8 eV off on average (25%) with oxidised interfaces and 1.3 eV (42%) with stoichiometric ones, mostly too low. In r²SCAN, in two stacks on Ru, a 4 × 4 mesh of k-points lowered the metal's line by 0.12 to 0.13 eV, which can be most of a metal atom's shift, and six of the oxide's by up to 0.06 eV (6% of a shift of 1 eV). In four stacks, twice the area moved eight of the oxide's lines by −0.07 to +0.12 eV. It raised most those whose hole draws part of an electron into the oxide, as happens where the barrier is low. ", "notes": ["The clean stack has fields of its own, which a charged defect feels: its bands fall towards the boundary between the oxides from both sides, by about 1.2 eV through the SiO₂. "], "conventions": "A shift is positive where the binding energy is higher, and counts from a layer's mean line in the clean stack: Ti 2p and N 1s from that of the electrode. A mean line is that of the layer's regular inner atoms, with their mean initial state and the mean screening of up to three of them. In the oxide they are those 3 to 5.5 Å from the metal, which screens them more than it would a thick film, and so unevenly that this zero is uncertain by a few tenths of an eV. A shift's initial-state part is that of the core's Kohn–Sham level in the ground state, and its final-state part is the rest, which comes from how the hole is screened. Each binding energy is calculated as a difference from the same line in a gas, and put on an absolute scale by the measured Ti 2p₃/₂ at 465.4 eV in TiCl₄ (as given in Kahk, Faraday Discuss., 236, 364, 2022) and N 1s at 405.56 eV in NH₃ (as given in Huang, J. Chem. Theory Comput., 20, 7990, 2024). A shift uses no measured value. Bader charges are our DFT code's, in r²SCAN, without the hole. Atoms keep their numbers in the clean stack. A depth counts from the plane that divides two layers, which an interface's own atoms can lie on either side of. Added atoms follow the last. A change is an atom's binding energy with the defect, less its own in the clean stack. Places in Å count from the defect's centre, with z across the layers.", "mean_lines_of_the_clean_stack": [{"line": "Ti 2p", "layer": "electrode", "inner_atoms": 13, "of_which_a_hole_counts_in_the_mean": 1, "shift_eV": "the zero", "Ti 2p₃/₂ binding energy from the Fermi level, eV": {"r²SCAN": 455.13, "LAK": 455.0, "PBEsol": 455.57}, "standard_deviation_of_their_initial_state_shifts_in_PBEsol_eV": 0.04}, {"line": "N 1s", "layer": "electrode", "inner_atoms": 13, "of_which_a_hole_counts_in_the_mean": 1, "shift_eV": "the zero", "N 1s binding energy from the Fermi level, eV": {"r²SCAN": 397.18, "LAK": 397.12, "PBEsol": 397.4}, "standard_deviation_of_their_initial_state_shifts_in_PBEsol_eV": 0.04}], "the_same_atoms_in_the_clean_stack": [{"atom": "Ti65", "place": "4.2 Å into the electrode from the electrode's outer plane at interface 1", "bonds_angstrom": {"N60": 2.106, "N61": 2.106, "N83": 2.112, "N54": 2.113, "N55": 2.124, "N31": 2.192}, "bader_charge": 1.81, "Ti 2p shift, eV": {"r²SCAN": -0.1, "LAK": -0.1, "PBEsol": -0.08}, "parts_of_PBEsol's_shift_eV": {"initial_state": -0.03, "final_state": -0.05}, "Ti 2p₃/₂ binding energy from the Fermi level, eV": {"r²SCAN": 455.03, "LAK": 454.9, "PBEsol": 455.49}}, {"atom": "N80", "place": "2.1 Å into the electrode from the electrode's outer plane at interface 1", "bonds_angstrom": {"Ti110": 2.086, "Ti87": 2.107, "Ti58": 2.11, "Ti100": 2.111, "Ti81": 2.116, "Ti88": 2.132}, "bader_charge": -1.83, "N 1s shift, eV": {"r²SCAN": 0.12, "LAK": 0.13, "PBEsol": 0.12}, "parts_of_PBEsol's_shift_eV": {"initial_state": 0.06, "final_state": 0.06}, "N 1s binding energy from the Fermi level, eV": {"r²SCAN": 397.3, "LAK": 397.24, "PBEsol": 397.52}}], "with_the_defect": [{"place": "3.2 Å into the electrode from the electrode's outer plane at interface 1", "new_bonds_angstrom": {"Ti57–H312": 1.89, "Ti65–H312": 1.76, "Ti86–H312": 1.78, "Ti87–H312": 1.76}, "atoms_with_a_hole": [{"atom": "Ti65", "which": "bonded to the added H", "place": "4.2 Å into the electrode from the electrode's outer plane at interface 1", "bonds_angstrom": {"H312": 1.76, "N61": 2.115, "N60": 2.119, "N54": 2.167, "N55": 2.183, "N83": 2.194, "N31": 2.203}, "bader_charge": 1.77, "Ti 2p shift, eV": {"r²SCAN": -0.13, "LAK": -0.14, "PBEsol": -0.12}, "parts_of_PBEsol's_shift_eV": {"initial_state": -0.07, "final_state": -0.05}, "Ti 2p₃/₂ binding energy from the Fermi level, eV": {"r²SCAN": 455.0, "LAK": 454.86, "PBEsol": 455.45}, "change_eV": {"r²SCAN": -0.04, "LAK": -0.03, "PBEsol": -0.04}, "parts_of_PBEsol's_change_eV": {"initial_state": -0.04, "final_state": 0.0}}, {"atom": "N80", "which": "3.5 Å from the defect's centre", "place": "2.1 Å into the electrode from the electrode's outer plane at interface 1", "bonds_angstrom": {"Ti110": 2.087, "Ti58": 2.115, "Ti81": 2.119, "Ti100": 2.129, "Ti87": 2.133, "Ti88": 2.134}, "bader_charge": -1.82, "N 1s shift, eV": {"r²SCAN": 0.05, "LAK": 0.06, "PBEsol": 0.06}, "parts_of_PBEsol's_shift_eV": {"initial_state": 0.02, "final_state": 0.04}, "N 1s binding energy from the Fermi level, eV": {"r²SCAN": 397.23, "LAK": 397.17, "PBEsol": 397.46}, "change_eV": {"r²SCAN": -0.07, "LAK": -0.07, "PBEsol": -0.06}, "parts_of_PBEsol's_change_eV": {"initial_state": -0.05, "final_state": -0.01}}], "near_atoms_angstrom": {"H312": [0.0, 0.0, 0.0], "Ti65": [-0.79, -1.21, -1.0], "Ti87": [-1.19, 0.82, 1.0], "Ti86": [1.22, -0.79, 1.02], "Ti57": [0.87, 1.27, -1.09], "N55": [-1.3, 0.91, -1.14], "N54": [1.35, -0.86, -1.14], "N79": [0.91, 1.34, 1.11], "N83": [-0.87, -1.33, 1.18], "N107": [-1.21, 0.84, 3.1], "N61": [-2.86, -1.65, -1.05], "N106": [1.23, -0.78, 3.14], "Ti117": [-0.81, -1.18, 3.17], "N60": [-0.38, -3.29, -1.06], "N84": [-3.28, 0.43, 1.07], "Ti66": [-3.29, 0.43, -1.03], "N80": [-1.62, 2.91, 1.07]}, "PBEsol's initial-state changes of the near atoms' lines, with no hole, eV": {"Ti65 2p": -0.04, "Ti87 2p": -0.05, "Ti86 2p": -0.02, "Ti57 2p": 0.02, "N55 1s": -0.02, "N54 1s": -0.02, "N79 1s": 0.02, "N83 1s": -0.04, "N107 1s": -0.03, "N61 1s": -0.03, "N106 1s": -0.03, "Ti117 2p": 0.05, "N60 1s": -0.01, "N84 1s": -0.03, "Ti66 2p": 0.02, "N80 1s": -0.05}}], "agreement_of_the_functionals_on_the_changes": {"margin": 0.1, "all methods": {"on_each_atom's_sign": {"agree": 0, "disagree": 0, "too_close_to_tell": 2}, "on_each_pair's_order": {"agree": 0, "disagree": 0, "too_close_to_tell": 1}}, "LAK against r²SCAN": {"on_each_atom's_sign": {"agree": 0, "disagree": 0, "too_close_to_tell": 2}, "on_each_pair's_order": {"agree": 0, "disagree": 0, "too_close_to_tell": 1}, "mean_difference": 0.005, "mean_absolute_difference_as_percent_of_the_mean_size": null, "mean_absolute_difference_in_changes_between_atoms_as_percent_of_their_mean_size": null}, "PBEsol against r²SCAN": {"on_each_atom's_sign": {"agree": 0, "disagree": 0, "too_close_to_tell": 2}, "on_each_pair's_order": {"agree": 0, "disagree": 0, "too_close_to_tell": 1}, "mean_difference": 0.005, "mean_absolute_difference_as_percent_of_the_mean_size": null, "mean_absolute_difference_in_changes_between_atoms_as_percent_of_their_mean_size": null}}, "median minutes for one hole on 32 CPUs, with each functional starting from the last one's orbitals": {"PBEsol": 16.5, "r²SCAN": 10.3, "LAK": 10.9}, "run_times": ["single points of the ground state in VASP, in PBEsol, then r²SCAN, then LAK, 2 runs (311 to 312 atoms): 2,135 to 4,209 s each on 32 vCPUs (AMD EPYC, Intel Xeon).", "single points with a core hole in VASP, in PBEsol, then r²SCAN, then LAK, 6 runs (311 to 312 atoms): 1,862 to 3,141 s each on 32 vCPUs (AMD EPYC, Intel Xeon)."]}